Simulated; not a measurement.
{"formula": "La2Y2Pt3", "space_group": "I2_13", "property": "relaxed structure and formation energy", "method": {"name": "r²SCAN", "program": "our DFT code", "known_error": "On alloys and other crystals with few anions or none in our tests, it missed measured formation enthalpies by 0.05 eV per atom and volumes by 1.5% on average. Its competing phases and elements may have used any of our builds. Put on one zero, their energies agreed within 0.13 meV per atom in nine of ten, but about one magnetic run in fifty ended in another state."}, "notes": ["A learned potential took the relaxation's first steps, and DFT finished it. No distortion of lower symmetry was looked for, except any that an order of spins or orbitals brings, so the crystal may be unstable against one.", "The values with spin–orbit coupling rest on a further run, with no atom moved. All the others leave it out. In our tests on six compounds, our DFT code and VASP differed by 0.01 eV per atom on average in the coupling's effect on the formation energy.", "The hull is built from a list of measured and predicted phases of these elements, in the same method. Most of those were relaxed by a learned potential and then loosely by DFT, which in a few left the potential's cell as it was.", "In our tests the cohesive energies of 22 transition metals missed by 0.4 eV per atom on average, and a compound carries its elements' errors in proportion.", "The states at the Fermi level are averaged over about 0.1 eV.", "The formation energy is relative to double hcp La, hcp Y (ferromagnetic in r²SCAN, unlike the real metal; the moments lower that metal by about 40 meV per Y atom) and fcc Pt.", "Our list of phases has no other structure of this formula, so none was compared."], "caution": "Some of these results are doubtful; see the notes after them.", "structure": {"cell": {"a": 8.935}, "sites": [["La", "8a", 0.0599, 0.0599, 0.0599], ["Y", "8a", 0.3104, 0.3104, 0.3104], ["Pt", "12b", 0.3913, 0, 0.25]], "relaxed_in": "r²SCAN", "before_relaxation": {"source": "a calculated one from the Alexandria database", "space_group": "I2_13", "cell": {"a": 8.956}, "sites": [["La", "8a", 0.061, 0.061, 0.061], ["Y", "8a", 0.3113, 0.3113, 0.3113], ["Pt", "12b", 0.3893, 0, 0.25]]}}, "values": {"formation_energy_eV_per_atom": -1.128, "energy_above_hull_meV_per_atom": 43, "cohesive_energy_eV_per_atom": 5.86, "band_gap_eV": 0.0, "states_at_fermi_level_per_eV_per_atom": 0.79, "unenhanced_sommerfeld_coefficient_mJ_per_K2_per_mol_of_atoms": 1.85, "density_g_per_cm3": 9.69, "volume_Å3_per_atom": 25.48, "magnetic_order": "none", "formation_energy_with_spin_orbit_eV_per_atom": -1.106, "band_gap_with_spin_orbit_eV": 0.0, "states_at_fermi_level_with_spin_orbit_per_eV_per_atom": 0.67, "dimensions_of_bonding": 3, "is_polar": false, "nearest_neighbours_Å": {"La–Pt": 2.85, "Y–Pt": 2.92}, "neighbours": {"La": "6 Pt (3 at 2.85 and 3 at 3.46 Å) and 3 La at 3.56 Å", "Y": "6 Pt (3 at 2.92 and 3 at 3.20 Å) and 3 Y at 3.56 Å", "Pt": "4 La (2 at 2.85 and 2 at 3.46 Å) and 4 Y (2 at 2.92 and 2 at 3.20 Å)"}, "shortest_distances_of_other_pairs_Å": {"La–Y": 3.86}, "lowest_mixture_of_other_formulas": [{"formula": "La2Y3Pt4", "space_group": "P2_1/c", "share_of_atoms": 0.857, "formation_energy_eV_per_atom": -1.214, "structure_is_from": "Alexandria"}, {"formula": "La7Pt3", "space_group": "P6_3mc", "share_of_atoms": 0.106, "formation_energy_eV_per_atom": -0.844, "structure_is_from": "the Materials Project"}, {"formula": "La4Pt3", "space_group": "R-3c", "share_of_atoms": 0.037, "formation_energy_eV_per_atom": -1.126, "structure_is_from": "Alexandria"}], "energy_above_that_mixture_meV_per_atom": 43}, "notes_on_the_results": {"notes": ["In a separate calculation of its elastic constants at 0 K, a strain lowered the structure's energy, so it came out mechanically unstable. These values are for it undistorted.", "No lower state came from starting with parallel or opposed spins."]}, "run_times": {"relaxation_and_ground_state": ["The learned potential PET-MAD, first guess at the structure, which DFT may not use (14 atoms): 18 s on 4 vCPUs (AMD EPYC).", "Our DFT code, r²SCAN single point, 8 runs (14 atoms): from 17 s (5×5×5 k-mesh, light settings) to 85 s (5×5×5 k-mesh, spin-polarised, light settings) on 4 vCPUs (Intel Xeon), summing to 5.8 min.", "Our DFT code, r²SCAN single point, 3 runs (14 atoms, 5×5×5 k-mesh, spin-polarised, light settings): 14 to 25 s each on 16 vCPUs, summing to 61 s.", "Our DFT code, r²SCAN relaxation (14 atoms, 4×4×4 k-mesh, 4 steps): 29 s on 4 vCPUs (Intel Xeon).", "Our DFT code, r²SCAN relaxation (14 atoms, 5×5×5 k-mesh, 2 steps): 6 s on 16 vCPUs (AMD EPYC).", "Our DFT code, r²SCAN single point with band energies (14 atoms, 5×5×5 k-mesh, bands at 59 k-points): 19 s on 16 vCPUs (Intel Xeon).", "Our DFT code, r²SCAN single point with density of states (14 atoms, 4×4×4 k-mesh, 8×8×8 k-mesh for the density of states): 8 s on 16 vCPUs (AMD EPYC).", "Our DFT code, r²SCAN+SOC single point with density of states (14 atoms, 4×4×4 k-mesh, 8×8×8 k-mesh for the density of states): 3.0 min on 16 vCPUs (Intel Xeon).", "Together these used 1.7 vCPU-hours."]}}